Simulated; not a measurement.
{"series": "A molecule parts over two of the surface's atoms (the etchant: HF; the surface: AlN(10-10), with one NH₂ on each top Al and one H on each top N; the atoms to which its halves are drawn: Al and NH₂)", "what_changes": "the proton's relay", "about": "These values are gathered from the members' own records, and the series may have further members that aren't given here. A pair of members is compared in the methods that have both. The methods disagree on it if two put it in opposite orders, each by more than any stated margin, and it's otherwise too close to tell if one is within that margin. Signs are counted likewise. A percentage is null where the mean size is within the margin. Agreement between methods doesn't show that they're right.", "quantities": [{"quantity": "the barrier from the lowest earlier minimum on the surface to the saddle, in eV", "methods_and_checks": ["Plane-wave PAW DFT on slabs in VASP 6.6.1, with no zero-point terms. A learned potential proposed the structures, r²SCAN+rVV10 converged them, and any other method is a single point on those. This sort of step hasn't been checked against measurements. Where 17 saddles from the same search were set against experiments, mostly for small molecules on silicon and metals, r²SCAN+rVV10's energy from the gas was off by 0.38 eV on average (70% of their mean size), and too low in 16. These checks, and any counts of repeated searches, are from calculations in our DFT code, another code. The quickest 26 of 28 steps that were searched afresh in both codes had the same sort of outcome, though in one a search found only a part of the path. Their r²SCAN+rVV10 barriers and other energies differed by a mean 0.018 eV (under 2%), and by at most 0.05 eV but for two reaction energies (0.13 and 0.28 eV), whose searches probably found different products. The other 2 weren't compared. RPBE has no dispersion term, so can put a state that dispersion binds, as it does a large adsorbed molecule, far too high. The methods' agreement is therefore also counted without it."], "members": [{"member": "HF", "note": "Its own record lists a doubt. Its path starts with one bond already parted, for which no saddle was located.", "r²SCAN+rVV10": 0.5, "HSE06-D3(BJ)": 0.56, "rev-vdW-DF2": 0.54, "RPBE": 0.7}, {"member": "H₂O", "r²SCAN+rVV10": 0.32, "HSE06-D3(BJ)": 0.41, "rev-vdW-DF2": 0.4, "RPBE": 0.51}, {"member": "NH₃", "note": "Only a later part of the step has a saddle."}, {"member": "none", "note": "Its own record lists a doubt. Its path starts with one bond already parted, for which no saddle was located.", "r²SCAN+rVV10": 0.62, "HSE06-D3(BJ)": 0.62, "rev-vdW-DF2": 0.61, "RPBE": 0.64}], "agreement": {"margin": 0.03, "all methods but RPBE": {"on_each_member's_sign": {"agree": 3, "disagree": 0}, "on_each_pair's_order": {"agree": 3, "disagree": 0}}, "all methods": {"on_each_member's_sign": {"agree": 3, "disagree": 0}, "on_each_pair's_order": {"agree": 2, "disagree": 1}}, "HSE06-D3(BJ) against r²SCAN+rVV10": {"on_each_member's_sign": {"agree": 3, "disagree": 0}, "on_each_pair's_order": {"agree": 3, "disagree": 0}, "mean_difference": 0.05, "mean_absolute_difference_as_percent_of_the_mean_size": 10.4, "mean_absolute_difference_in_changes_between_members_as_percent_of_their_mean_size": 30.0}, "rev-vdW-DF2 against r²SCAN+rVV10": {"on_each_member's_sign": {"agree": 3, "disagree": 0}, "on_each_pair's_order": {"agree": 3, "disagree": 0}, "mean_difference": 0.0367, "mean_absolute_difference_as_percent_of_the_mean_size": 9.0, "mean_absolute_difference_in_changes_between_members_as_percent_of_their_mean_size": 30.0}, "RPBE against r²SCAN+rVV10": {"on_each_member's_sign": {"agree": 3, "disagree": 0}, "on_each_pair's_order": {"agree": 2, "disagree": 1}, "mean_difference": 0.137, "mean_absolute_difference_as_percent_of_the_mean_size": 28.5, "mean_absolute_difference_in_changes_between_members_as_percent_of_their_mean_size": 60.0}}}, {"quantity": "the largest rise on the whole way from the reactants to the products, any desorption included, in eV", "methods_and_checks": ["Plane-wave PAW DFT on slabs in VASP 6.6.1, with no zero-point terms. A learned potential proposed the structures, r²SCAN+rVV10 converged them, and any other method is a single point on those. This sort of step hasn't been checked against measurements. Where 17 saddles from the same search were set against experiments, mostly for small molecules on silicon and metals, r²SCAN+rVV10's energy from the gas was off by 0.38 eV on average (70% of their mean size), and too low in 16. These checks, and any counts of repeated searches, are from calculations in our DFT code, another code. The quickest 26 of 28 steps that were searched afresh in both codes had the same sort of outcome, though in one a search found only a part of the path. Their r²SCAN+rVV10 barriers and other energies differed by a mean 0.018 eV (under 2%), and by at most 0.05 eV but for two reaction energies (0.13 and 0.28 eV), whose searches probably found different products. The other 2 weren't compared. RPBE has no dispersion term, so can put a state that dispersion binds, as it does a large adsorbed molecule, far too high. The methods' agreement is therefore also counted without it."], "members": [{"member": "HF", "note": "Its own record lists a doubt. Its path starts with one bond already parted, for which no saddle was located. It includes the relay's own desorption.", "r²SCAN+rVV10": 0.57, "HSE06-D3(BJ)": 0.56, "rev-vdW-DF2": 0.54, "RPBE": 0.7}, {"member": "H₂O", "r²SCAN+rVV10": 0.32, "HSE06-D3(BJ)": 0.41, "rev-vdW-DF2": 0.4, "RPBE": 0.51}, {"member": "NH₃", "note": "Only a later part of the step has a saddle."}, {"member": "none", "note": "Its own record lists a doubt. Its path starts with one bond already parted, for which no saddle was located.", "r²SCAN+rVV10": 0.62, "HSE06-D3(BJ)": 0.62, "rev-vdW-DF2": 0.61, "RPBE": 0.64}], "agreement": {"margin": 0.03, "all methods but RPBE": {"on_each_member's_sign": {"agree": 3, "disagree": 0}, "on_each_pair's_order": {"agree": 3, "disagree": 0}}, "all methods": {"on_each_member's_sign": {"agree": 3, "disagree": 0}, "on_each_pair's_order": {"agree": 2, "disagree": 1}}, "HSE06-D3(BJ) against r²SCAN+rVV10": {"on_each_member's_sign": {"agree": 3, "disagree": 0}, "on_each_pair's_order": {"agree": 3, "disagree": 0}, "mean_difference": 0.0267, "mean_absolute_difference_as_percent_of_the_mean_size": 6.6, "mean_absolute_difference_in_changes_between_members_as_percent_of_their_mean_size": 33.3}, "rev-vdW-DF2 against r²SCAN+rVV10": {"on_each_member's_sign": {"agree": 3, "disagree": 0}, "on_each_pair's_order": {"agree": 3, "disagree": 0}, "mean_difference": 0.0133, "mean_absolute_difference_as_percent_of_the_mean_size": 7.9, "mean_absolute_difference_in_changes_between_members_as_percent_of_their_mean_size": 36.7}, "RPBE against r²SCAN+rVV10": {"on_each_member's_sign": {"agree": 3, "disagree": 0}, "on_each_pair's_order": {"agree": 2, "disagree": 1}, "mean_difference": 0.113, "mean_absolute_difference_as_percent_of_the_mean_size": 22.5, "mean_absolute_difference_in_changes_between_members_as_percent_of_their_mean_size": 56.7}}}, {"quantity": "the saddle's energy from the gas, in eV", "methods_and_checks": ["Plane-wave PAW DFT on slabs in VASP 6.6.1, with no zero-point terms. A learned potential proposed the structures, r²SCAN+rVV10 converged them, and any other method is a single point on those. This sort of step hasn't been checked against measurements. Where 17 saddles from the same search were set against experiments, mostly for small molecules on silicon and metals, r²SCAN+rVV10's energy from the gas was off by 0.38 eV on average (70% of their mean size), and too low in 16. These checks, and any counts of repeated searches, are from calculations in our DFT code, another code. The quickest 26 of 28 steps that were searched afresh in both codes had the same sort of outcome, though in one a search found only a part of the path. Their r²SCAN+rVV10 barriers and other energies differed by a mean 0.018 eV (under 2%), and by at most 0.05 eV but for two reaction energies (0.13 and 0.28 eV), whose searches probably found different products. The other 2 weren't compared. RPBE has no dispersion term, so can put a state that dispersion binds, as it does a large adsorbed molecule, far too high. The methods' agreement is therefore also counted without it."], "members": [{"member": "HF", "note": "Its own record lists a doubt. Its path starts with one bond already parted, for which no saddle was located.", "r²SCAN+rVV10": -1.51, "HSE06-D3(BJ)": -1.27, "rev-vdW-DF2": -1.33, "RPBE": -0.48}, {"member": "H₂O", "r²SCAN+rVV10": -1.33, "HSE06-D3(BJ)": -1.12, "rev-vdW-DF2": -1.16, "RPBE": -0.26}, {"member": "NH₃", "note": "Only a later part of the step has a saddle."}, {"member": "none", "note": "Its own record lists a doubt. Its path starts with one bond already parted, for which no saddle was located.", "r²SCAN+rVV10": -0.51, "HSE06-D3(BJ)": -0.41, "rev-vdW-DF2": -0.47, "RPBE": -0.04}], "agreement": {"margin": 0.03, "all methods but RPBE": {"on_each_member's_sign": {"agree": 3, "disagree": 0}, "on_each_pair's_order": {"agree": 3, "disagree": 0}}, "all methods": {"on_each_member's_sign": {"agree": 3, "disagree": 0}, "on_each_pair's_order": {"agree": 3, "disagree": 0}}, "HSE06-D3(BJ) against r²SCAN+rVV10": {"on_each_member's_sign": {"agree": 3, "disagree": 0}, "on_each_pair's_order": {"agree": 3, "disagree": 0}, "mean_difference": 0.183, "mean_absolute_difference_as_percent_of_the_mean_size": 16.4, "mean_absolute_difference_in_changes_between_members_as_percent_of_their_mean_size": 14.0}, "rev-vdW-DF2 against r²SCAN+rVV10": {"on_each_member's_sign": {"agree": 3, "disagree": 0}, "on_each_pair's_order": {"agree": 3, "disagree": 0}, "mean_difference": 0.13, "mean_absolute_difference_as_percent_of_the_mean_size": 11.6, "mean_absolute_difference_in_changes_between_members_as_percent_of_their_mean_size": 14.0}, "RPBE against r²SCAN+rVV10": {"on_each_member's_sign": {"agree": 3, "disagree": 0}, "on_each_pair's_order": {"agree": 3, "disagree": 0}, "mean_difference": 0.857, "mean_absolute_difference_as_percent_of_the_mean_size": 76.7, "mean_absolute_difference_in_changes_between_members_as_percent_of_their_mean_size": 60.0}}}, {"quantity": "the reaction energy, in eV", "methods_and_checks": ["Plane-wave PAW DFT on slabs in VASP 6.6.1, with no zero-point terms. A learned potential proposed the structures, r²SCAN+rVV10 converged them, and any other method is a single point on those. This sort of step hasn't been checked against measurements. Where 17 saddles from the same search were set against experiments, mostly for small molecules on silicon and metals, r²SCAN+rVV10's energy from the gas was off by 0.38 eV on average (70% of their mean size), and too low in 16. These checks, and any counts of repeated searches, are from calculations in our DFT code, another code. The quickest 26 of 28 steps that were searched afresh in both codes had the same sort of outcome, though in one a search found only a part of the path. Their r²SCAN+rVV10 barriers and other energies differed by a mean 0.018 eV (under 2%), and by at most 0.05 eV but for two reaction energies (0.13 and 0.28 eV), whose searches probably found different products. The other 2 weren't compared. RPBE has no dispersion term, so can put a state that dispersion binds, as it does a large adsorbed molecule, far too high. The methods' agreement is therefore also counted without it. A relay comes back unchanged, so it can't change this energy. Any differences here only show which forms of the surface and the product each case's search found."], "members": [{"member": "HF", "note": "Its own record lists a doubt.", "r²SCAN+rVV10": -1.44, "HSE06-D3(BJ)": -1.32, "rev-vdW-DF2": -1.37, "RPBE": -1.57}, {"member": "H₂O", "r²SCAN+rVV10": -1.44, "HSE06-D3(BJ)": -1.31, "rev-vdW-DF2": -1.37, "RPBE": -1.56}, {"member": "NH₃", "note": "Its own record lists a doubt.", "r²SCAN+rVV10": -1.44, "HSE06-D3(BJ)": -1.31, "rev-vdW-DF2": -1.37, "RPBE": -1.56}, {"member": "none", "note": "Its own record lists a doubt.", "r²SCAN+rVV10": -1.44, "HSE06-D3(BJ)": -1.31, "rev-vdW-DF2": -1.37, "RPBE": -1.57}], "agreement": {"margin": 0.03, "all methods but RPBE": {"on_each_member's_sign": {"agree": 4, "disagree": 0}, "on_each_pair's_order": {"agree": 0, "disagree": 0, "too_close_to_tell": 6}}, "all methods": {"on_each_member's_sign": {"agree": 4, "disagree": 0}, "on_each_pair's_order": {"agree": 0, "disagree": 0, "too_close_to_tell": 6}}, "HSE06-D3(BJ) against r²SCAN+rVV10": {"on_each_member's_sign": {"agree": 4, "disagree": 0}, "on_each_pair's_order": {"agree": 0, "disagree": 0, "too_close_to_tell": 6}, "mean_difference": 0.127, "mean_absolute_difference_as_percent_of_the_mean_size": 8.9, "mean_absolute_difference_in_changes_between_members_as_percent_of_their_mean_size": null}, "rev-vdW-DF2 against r²SCAN+rVV10": {"on_each_member's_sign": {"agree": 4, "disagree": 0}, "on_each_pair's_order": {"agree": 0, "disagree": 0, "too_close_to_tell": 6}, "mean_difference": 0.07, "mean_absolute_difference_as_percent_of_the_mean_size": 4.9, "mean_absolute_difference_in_changes_between_members_as_percent_of_their_mean_size": null}, "RPBE against r²SCAN+rVV10": {"on_each_member's_sign": {"agree": 4, "disagree": 0}, "on_each_pair's_order": {"agree": 0, "disagree": 0, "too_close_to_tell": 6}, "mean_difference": -0.125, "mean_absolute_difference_as_percent_of_the_mean_size": 8.7, "mean_absolute_difference_in_changes_between_members_as_percent_of_their_mean_size": null}}}, {"quantity": "the adsorption energy, in eV", "methods_and_checks": ["Plane-wave PAW DFT on slabs in VASP 6.6.1, with no zero-point terms. A learned potential proposed the structures, r²SCAN+rVV10 converged them, and any other method is a single point on those. This sort of step hasn't been checked against measurements. Where 17 saddles from the same search were set against experiments, mostly for small molecules on silicon and metals, r²SCAN+rVV10's energy from the gas was off by 0.38 eV on average (70% of their mean size), and too low in 16. These checks, and any counts of repeated searches, are from calculations in our DFT code, another code. The quickest 26 of 28 steps that were searched afresh in both codes had the same sort of outcome, though in one a search found only a part of the path. Their r²SCAN+rVV10 barriers and other energies differed by a mean 0.018 eV (under 2%), and by at most 0.05 eV but for two reaction energies (0.13 and 0.28 eV), whose searches probably found different products. The other 2 weren't compared. RPBE has no dispersion term, so can put a state that dispersion binds, as it does a large adsorbed molecule, far too high. The methods' agreement is therefore also counted without it."], "members": [{"member": "H₂O", "r²SCAN+rVV10": -1.51, "HSE06-D3(BJ)": -1.4, "rev-vdW-DF2": -1.41, "RPBE": -0.71}, {"member": "NH₃", "note": "Its own record lists a doubt. Its path starts with one bond already parted, for which no saddle was located.", "r²SCAN+rVV10": -1.23, "HSE06-D3(BJ)": -1.11, "rev-vdW-DF2": -1.11, "RPBE": -0.4}], "agreement": {"margin": 0.03, "all methods but RPBE": {"on_each_member's_sign": {"agree": 2, "disagree": 0}, "on_each_pair's_order": {"agree": 1, "disagree": 0}}, "all methods": {"on_each_member's_sign": {"agree": 2, "disagree": 0}, "on_each_pair's_order": {"agree": 1, "disagree": 0}}, "HSE06-D3(BJ) against r²SCAN+rVV10": {"on_each_member's_sign": {"agree": 2, "disagree": 0}, "on_each_pair's_order": {"agree": 1, "disagree": 0}, "mean_difference": 0.115, "mean_absolute_difference_as_percent_of_the_mean_size": 8.4, "mean_absolute_difference_in_changes_between_members_as_percent_of_their_mean_size": 3.6}, "rev-vdW-DF2 against r²SCAN+rVV10": {"on_each_member's_sign": {"agree": 2, "disagree": 0}, "on_each_pair's_order": {"agree": 1, "disagree": 0}, "mean_difference": 0.11, "mean_absolute_difference_as_percent_of_the_mean_size": 8.0, "mean_absolute_difference_in_changes_between_members_as_percent_of_their_mean_size": 7.1}, "RPBE against r²SCAN+rVV10": {"on_each_member's_sign": {"agree": 2, "disagree": 0}, "on_each_pair's_order": {"agree": 1, "disagree": 0}, "mean_difference": 0.815, "mean_absolute_difference_as_percent_of_the_mean_size": 59.5, "mean_absolute_difference_in_changes_between_members_as_percent_of_their_mean_size": 10.7}}}]}